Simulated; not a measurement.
{"formula": "CsPm(SeO4)2", "space_group": "P-3", "property": "orbital make-up of the electronic states", "method": {"name": "r²SCAN, with Löwdin's projections of the states", "program": "our DFT code", "known_error": "In our tests on 61 crystals, our DFT code and VASP agreed within 0.05 eV on a centre and 1 point on a share nine times in ten, but another choice of orbitals often changes a share by 10 to 60% of itself, and typically moves a centre by 0.1 eV, or by 0.3 for an early metal's d and 0.7 for a metal's p."}, "notes": ["Our DFT code projects the states on free atoms' orbitals, made orthogonal by Löwdin's method, and our own script averages over energy, so counts and shares are approximate.", "A shell's centre is the mean energy of the middle 80% of its filled states, over all its element's atoms, and its marks are the means around their 10% and 90% points. Its count includes its share of the bonds, so a formally empty shell has one too.", "What a shell has below the lowest energy that is counted, as in the 2s bands of N, O and F, is left out, so its count can be short.", "Energies are from the valence-band top, and states are counted down to −12 eV, or −17 for Cs 5p. A shell may have gaps between its marks, so its centre is a mean and needn't be a level. Weight in a distant band can pull a mark far out, and the centre too.", "The shares of the highest filled and the lowest empty state are means over any states that are degenerate with them. Those within 0.3 eV can differ, since a flatter band nearby can outweigh that state.", "The empty d shell of Cs isn't projected on, so the other atoms' shares take in part of that weight.", "The d shell of Pm is wide enough to take in part of the neighbours' states, so its weight in the filled states can be too high.", "These states are calculated without spin–orbit coupling, which would split Cs 5p and Se 4p.", "The remaining notes are on the crystal's structure and ground state.", "Pm is calculated as trivalent, with its 4f electrons held in the core, so their moment and levels are left out. Its PAW file is pslibrary's, regenerated with an added f projector that was set by agreement with VASP.", "The gap in r²SCAN is usually too narrow, but the 4f levels that are left out, above all Pr's and Tb's, can really lie inside a wide gap, and make the real one narrower still."], "caution": "Some of these results are doubtful; see the notes after them.", "structure": {"cell": {"a": 5.552, "c": 8.979}, "sites": [["Cs", "1a", 0, 0, 0], ["Pm", "1b", 0, 0, 0.5], ["Se", "2d", "1/3", "2/3", 0.2743], ["O", "2d", "1/3", "2/3", 0.0944], ["O", "6g", 0.0878, 0.3646, 0.3396]], "relaxed_in": "r²SCAN", "starting_structure": "a calculated one from the Alexandria database"}, "values": {"filled_shells": {"Cs 5p": {"electrons_per_atom": 6.0, "centre_eV": -5.21, "lower_mark_eV": -5.4, "upper_mark_eV": -4.6}, "Pm 5d": {"electrons_per_atom": 1.1, "centre_eV": -3.02, "lower_mark_eV": -7.2, "upper_mark_eV": -0.8}, "Se 4p": {"electrons_per_atom": 1.4, "centre_eV": -4.96, "lower_mark_eV": -5.6, "upper_mark_eV": -3.4}, "O 2p": {"electrons_per_atom": 4.9, "centre_eV": -1.79, "lower_mark_eV": -5.4, "upper_mark_eV": -0.2}}, "shares_within_0.3_eV_of_the_valence_band_top_percent": {"O 2p": 98, "Pm 5d": 1, "the rest": 2}, "shares_within_0.3_eV_of_the_conduction_band_bottom_percent": {"O 2p": 27, "Pm 5d": 1, "Se 4p": 1, "the rest": 72}, "shares_of_the_highest_filled_state_percent": {"O 2p": 98, "the rest": 2}, "shares_of_the_lowest_empty_state_percent": {"O 2p": 24, "Pm 5d": 1, "Se 4p": 1, "the rest": 75}}, "ground_state": {"method": "r²SCAN", "program": "our DFT code", "energy_above_hull_meV_per_atom": 0, "magnetic_order_without_4f_moments": "none"}, "notes_on_the_results": {"notes": ["The highest energy at which Cs 5p holds most of the states is −5.05 eV, with no empty range between that and the next filled states.", "The rest of the states lies in shells that aren't named, such as most elements' outer s, or in no orbital, as between the atoms. At the conduction-band bottom it is so large that the named shells are a poor description. Most metals' empty p shells aren't projected on, so their neighbours' counts and shares take in part of that weight."]}, "run_times": {"this_property": ["Our DFT code, r²SCAN single point with density of states (12 atoms, 75 k-points, 1,008-point k-mesh for the density of states): 17 s on 16 vCPUs (Intel Xeon)."]}}